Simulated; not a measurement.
{"formula": "BaVOF4", "space_group": "Fdd2", "property": "phonon spectrum", "method": {"name": "harmonic phonons by finite displacements in r²SCAN+U", "program": "The DFT code for the forces and phonopy 4.13 for the interpolation, with our own scripts for the force constants and sums", "known_error": "In our tests of r²SCAN on magnetic insulators, mostly with a U, the highest optical frequency at Γ, without any longitudinal shift, was typically 1% from the measured one and at worst 35% (17 crystals), and the entropy, which lacks the spins' part, up to 22% too low (4)."}, "notes": ["The force constants are from frozen waves at 5 distinct wavevectors, on a superlattice that is at least 10 Å across.", "The LO–TO splitting is from Born charges and ε∞ found by perturbation theory with PBEsol+U, on the crystal as relaxed in PBEsol+U, with a U of 2.4 eV on V, so the longitudinal modes and the highest frequency are less sure than the rest.", "The optical frequencies at Γ are without the shift of the longitudinal modes.", "The sums over the modes are given whether or not the crystal survives to each temperature, and leave out anharmonicity, thermal expansion and the spins' part.", "An instability between the calculated wavevectors could be missed, as could a weak one to a uniform strain.", "The Debye temperature is that of a Debye spectrum with the same mean frequency, and can lie far from the usual one, which rests on the sound waves.", "The dispersion's lines are in the reciprocal axes of the conventional cell, and run from Γ up to the wave that doubles the primitive cell. A point with * is interpolated, which is least sure for the lowest branches, and can make a real mode imaginary. At ζ = 0 the longitudinal modes have their shift for that direction.", "Wavevectors q are in the reciprocal axes of the conventional cell.", "The remaining notes are on the crystal's structure and ground state.", "A real form can lie above another if it is made at high pressure or temperature. DFT can also misrank two forms, as r²SCAN puts rutile above anatase, and hcp Co above bcc.", "In our tests on five chlorides and bromides, the gap in r²SCAN with a U was up to 1.5 eV too narrow. We have tested no fluoride, whose gap may be several eV too narrow.", "r²SCAN+U can choose the wrong magnetic order, or give one to a crystal that really has none.", "A U can give moments to a compound with one d electron that really has none, as it does the metal SrVO₃, and VO₂, whose ions really pair."], "caution": "The crystal's structure or ground state is in some doubt; see the notes after the results.", "values": {"has_imaginary_modes": false, "highest_frequency_cm-1": 1033, "optical_frequencies_at_gamma_cm-1": [31, 32, 41, 52, 56, 64, 66, 71, 74, 83, 83, 86, 96, 102, 103, 114, 116, 120, 125, 126, 137, 144, 153, 153, 159, 160, 163, 174, 174, 184, 191, 192, 193, 198, 202, 204, 205, 207, 209, 219, 223, 252, 257, 271, 273, 273, 285, 296, 300, 306, 314, 323, 327, 328, 329, 331, 332, 344, 347, 350, 360, 422, 426, 433, 439, 482, 484, 495, 503, 508, 524, 526, 532, 533, 537, 537, 580, 987, 1000, 1009, 1011], "highest_longitudinal_frequency_at_gamma_cm-1": 1033, "frequencies_at_zone_boundary_cm-1": {"q = (0, 1, 0)": [22, 22, 26, 26, 47, 47, 50, 50, 66, 66, 73, 73, 81, 81, 86, 86, 107, 107, 117, 117, 123, 123, 145, 145, 148, 148, 156, 156, 163, 163, 174, 174, 188, 188, 193, 193, 200, 200, 206, 206, 208, 208, 223, 223, 256, 256, 270, 270, 281, 281, 298, 298, 311, 311, 327, 327, 330, 330, 332, 332, 347, 347, 360, 360, 424, 424, 437, 437, 483, 483, 500, 500, 525, 525, 532, 532, 536, 536, 581, 581, 1001, 1001, 1010, 1010], "q = (1, 0, 0)": [45, 45, 58, 58, 65, 65, 66, 66, 81, 81, 83, 83, 101, 101, 109, 109, 117, 117, 122, 122, 127, 127, 135, 135, 151, 151, 154, 154, 155, 155, 166, 166, 190, 190, 195, 195, 211, 211, 218, 218, 227, 227, 231, 231, 261, 261, 264, 264, 294, 294, 303, 303, 307, 307, 317, 317, 327, 327, 333, 333, 335, 335, 346, 346, 428, 428, 432, 432, 489, 489, 492, 492, 528, 528, 536, 536, 546, 546, 555, 555, 995, 995, 1015, 1015], "q = (0, 0, 1)": [45, 45, 58, 58, 64, 64, 69, 69, 81, 81, 82, 82, 101, 101, 112, 112, 116, 116, 124, 124, 124, 124, 136, 136, 149, 149, 152, 152, 158, 158, 167, 167, 192, 192, 193, 193, 208, 208, 220, 220, 227, 227, 231, 231, 261, 261, 264, 264, 296, 296, 299, 299, 311, 311, 317, 317, 327, 327, 330, 330, 336, 336, 346, 346, 428, 428, 432, 432, 490, 490, 492, 492, 526, 526, 541, 541, 541, 541, 556, 556, 995, 995, 1015, 1015], "q = (1/2, 1/2, 1/2)": [52, 55, 57, 61, 62, 71, 73, 74, 76, 83, 86, 86, 91, 93, 102, 104, 111, 115, 117, 122, 124, 130, 137, 140, 142, 148, 153, 156, 159, 168, 169, 171, 181, 187, 191, 191, 200, 202, 204, 219, 223, 228, 237, 237, 250, 267, 271, 274, 276, 283, 284, 294, 304, 307, 308, 327, 332, 333, 334, 335, 340, 343, 349, 353, 427, 430, 433, 434, 481, 486, 486, 509, 514, 516, 529, 534, 535, 557, 559, 584, 992, 1001, 1018, 1019]}, "dispersion_cm-1": {"(ζ, 0, 0)": {"ζ = 0": [0, 0, 0, 31, 32, 42, 52, 57, 64, 66, 71, 74, 83, 85, 86, 96, 102, 103, 114, 118, 125, 126, 137, 143, 150, 153, 159, 160, 162, 163, 174, 174, 184, 191, 193, 194, 198, 204, 205, 207, 209, 216, 219, 223, 252, 269, 271, 273, 285, 285, 296, 299, 306, 314, 323, 327, 329, 330, 331, 332, 344, 347, 350, 361, 423, 426, 433, 439, 484, 487, 495, 503, 508, 524, 527, 531, 533, 537, 571, 580, 987, 1009, 1011, 1033], "ζ = 1/2*": [34, 44, 45, 49, 57, 64, 68, 71, 75, 77, 82, 85, 91, 99, 102, 104, 106, 109, 113, 114, 128, 129, 130, 135, 139, 147, 156, 157, 163, 163, 173, 176, 177, 179, 193, 198, 198, 204, 209, 219, 223, 227, 229, 230, 259, 264, 269, 277, 279, 290, 298, 300, 302, 309, 320, 325, 326, 326, 331, 332, 340, 345, 347, 352, 422, 424, 432, 438, 483, 486, 496, 505, 514, 530, 532, 536, 538, 545, 552, 560, 992, 1005, 1015, 1026], "ζ = 1": [45, 45, 58, 58, 65, 65, 66, 66, 81, 81, 83, 83, 101, 101, 109, 109, 117, 117, 122, 122, 127, 127, 135, 135, 151, 151, 154, 154, 155, 155, 166, 166, 190, 190, 195, 195, 211, 211, 218, 218, 227, 227, 231, 231, 261, 261, 264, 264, 294, 294, 303, 303, 307, 307, 317, 317, 327, 327, 333, 333, 335, 335, 346, 346, 428, 428, 432, 432, 489, 489, 492, 492, 528, 528, 536, 536, 546, 546, 555, 555, 995, 995, 1015, 1015]}, "(0, ζ, 0)": {"ζ = 0": [0, 0, 0, 32, 41, 46, 52, 56, 64, 66, 71, 74, 83, 83, 90, 96, 102, 114, 115, 116, 120, 125, 137, 144, 146, 153, 153, 160, 162, 163, 174, 174, 185, 191, 193, 193, 199, 202, 204, 205, 209, 209, 223, 223, 252, 257, 273, 273, 275, 285, 296, 299, 306, 315, 326, 328, 329, 331, 331, 332, 344, 350, 360, 360, 422, 426, 434, 439, 482, 484, 497, 503, 524, 526, 531, 533, 536, 537, 577, 580, 1000, 1001, 1009, 1011], "ζ = 1/2*": [12, 13, 26, 30, 36, 47, 51, 56, 64, 66, 71, 75, 80, 84, 88, 93, 101, 112, 116, 117, 121, 124, 141, 144, 146, 152, 154, 158, 163, 163, 174, 174, 186, 190, 193, 193, 199, 200, 205, 206, 208, 209, 223, 223, 253, 257, 271, 272, 278, 284, 297, 299, 308, 314, 326, 328, 330, 331, 331, 332, 345, 349, 360, 360, 423, 425, 435, 438, 483, 484, 498, 502, 525, 526, 532, 533, 536, 537, 579, 580, 1000, 1001, 1009, 1011], "ζ = 1": [22, 22, 26, 26, 47, 47, 50, 50, 66, 66, 73, 73, 81, 81, 86, 86, 107, 107, 117, 117, 123, 123, 145, 145, 148, 148, 156, 156, 163, 163, 174, 174, 188, 188, 193, 193, 200, 200, 206, 206, 208, 208, 223, 223, 256, 256, 270, 270, 281, 281, 298, 298, 311, 311, 327, 327, 330, 330, 332, 332, 347, 347, 360, 360, 424, 424, 437, 437, 483, 483, 500, 500, 525, 525, 532, 532, 536, 536, 581, 581, 1001, 1001, 1010, 1010]}, "(0, 0, ζ)": {"ζ = 0": [0, 0, 0, 31, 32, 41, 52, 56, 64, 66, 71, 75, 83, 86, 86, 102, 103, 112, 114, 116, 120, 126, 127, 137, 144, 153, 159, 160, 163, 168, 174, 184, 186, 191, 193, 193, 198, 202, 204, 205, 207, 213, 219, 223, 257, 262, 271, 273, 274, 285, 296, 300, 306, 314, 323, 327, 328, 329, 331, 343, 344, 347, 350, 360, 422, 430, 433, 439, 482, 490, 495, 503, 508, 526, 531, 533, 537, 537, 580, 605, 987, 1000, 1011, 1013], "ζ = 1/2*": [46, 48, 55, 56, 64, 70, 72, 74, 75, 90, 90, 92, 93, 103, 103, 104, 104, 112, 113, 114, 124, 128, 136, 137, 138, 146, 153, 157, 160, 167, 169, 175, 181, 182, 191, 198, 204, 207, 207, 212, 213, 218, 233, 236, 255, 257, 276, 277, 280, 280, 294, 295, 297, 304, 320, 321, 331, 332, 338, 340, 344, 345, 345, 347, 429, 429, 430, 434, 479, 487, 495, 506, 513, 526, 530, 535, 542, 554, 562, 590, 990, 997, 1012, 1014], "ζ = 1": [45, 45, 58, 58, 64, 64, 69, 69, 81, 81, 82, 82, 101, 101, 112, 112, 116, 116, 124, 124, 124, 124, 136, 136, 149, 149, 152, 152, 158, 158, 167, 167, 192, 192, 193, 193, 208, 208, 220, 220, 227, 227, 231, 231, 261, 261, 264, 264, 296, 296, 299, 299, 311, 311, 317, 317, 327, 327, 330, 330, 336, 336, 346, 346, 428, 428, 432, 432, 490, 490, 492, 492, 526, 526, 541, 541, 541, 541, 556, 556, 995, 995, 1015, 1015]}}, "density_of_states": {"bin_width_cm-1": 100, "percent_of_modes": [17, 26, 19, 14, 8, 11, 0, 0, 0, 2, 3]}, "mean_frequency_cm-1": 287, "mean_frequency_by_element_cm-1": {"Ba": 90, "V": 359, "O": 423, "F": 285}, "debye_temperature_of_the_mean_frequency_K": 551, "widest_gap_cm-1": 382, "branch_groups": [{"branches": 44, "range_cm-1": [0, 239], "kinetic_energy_percent": {"F": 50, "Ba": 27, "V": 12, "O": 11}}, {"branches": 20, "range_cm-1": [250, 361], "kinetic_energy_percent": {"F": 70, "O": 20, "V": 10}}, {"branches": 4, "range_cm-1": [422, 439], "kinetic_energy_percent": {"F": 95}}, {"branches": 12, "range_cm-1": [478, 605], "kinetic_energy_percent": {"F": 68, "V": 31}}, {"branches": 4, "range_cm-1": [987, 1033], "kinetic_energy_percent": {"O": 76, "V": 23}}], "zero_point_energy_meV_per_atom": 53.4, "vibrational_free_energy_meV_per_atom": {"50 K": 53, "100 K": 50, "200 K": 36, "298 K": 13, "600 K": -95, "1000 K": -296}, "vibrational_entropy_J_per_K_mol_atoms": {"50 K": 2.8, "100 K": 8.4, "200 K": 18.4, "298 K": 26.2, "600 K": 41.8, "1000 K": 54.1}, "isochoric_heat_capacity_J_per_K_mol_atoms": {"50 K": 5.2, "100 K": 11.2, "200 K": 17.8, "298 K": 20.7, "600 K": 23.6, "1000 K": 24.4}, "isochoric_specific_heat_at_298_K_J_per_g_K": 0.517, "mean_on_site_force_constant_N_per_m": {"Ba": 84, "V": 580, "O": 285, "F": 114}, "rms_displacement_along_one_axis_at_298_K_Å": {"Ba": 0.107, "V": 0.089, "O": 0.135, "F": 0.127}, "rms_displacement_along_one_axis_at_0_K_Å": {"Ba": 0.041, "V": 0.041, "O": 0.07, "F": 0.067}, "rms_displacement_by_axis_at_298_K_Å": {"Ba": {"a": 0.107, "b": 0.105, "c": 0.108}, "V": {"a": 0.092, "b": 0.085, "c": 0.09}, "O": {"a": 0.11, "b": 0.127, "c": 0.162}, "F": {"a": 0.132, "b": 0.126, "c": 0.122}}}, "structure": {"cell": {"a": 7.869, "b": 27.661, "c": 7.36}, "sites": [["Ba", "16b", 0.0088, 0.1955, 0], ["V", "16b", -0.002, 0.1729, 0.5045], ["O", "16b", 0.0897, 0.4536, 0.8195], ["F", "16b", 0.0172, 0.1186, 0.6775], ["F", "16b", 0.0888, 0.2811, 0.8347], ["F", "16b", 0.083, 0.1376, 0.3018], ["F", "16b", 0.0861, 0.0493, 0.9205]], "relaxed_in": "r²SCAN+U (U = 1 eV on V)", "starting_structure": "a measured one from the Crystallography Open Database"}, "ground_state": {"method": "r²SCAN+U", "program": "dft", "energy_above_hull_meV_per_atom": 15, "magnetic_order": "ferromagnetic", "kind_of_order_is_decided_in_this_method": false}, "notes_on_the_results": {"notes": ["The zone's boundary is listed only where a wave doubles the cell. The softest mode there has 51% of its kinetic energy on Ba, 26% on F and 18% on V, and moves the atoms mostly along a.", "The forces are those of its calculated ferromagnetic order at 0 K.", "The remaining notes are on the crystal's structure and ground state.", "The crystal lies 15 meV per atom above another structure of this formula, one built by analogy with a form of BaTiOF₄, in space group Pca2_1.", "The magnetic order is undecided, since the lowest states are too close to rank with confidence."]}, "run_times": {"this_property": ["r²SCAN+U single point, 190 runs (spin-polarised): from 40 s (28 atoms, 72 k-points) to 3.0 min (56 atoms, 36 k-points) on 16 vCPUs, summing to 5.0 h.", "PBEsol+U single point, 2 runs (28 atoms, 25 k-points, spin-polarised): 39 to 48 s each on 4 vCPUs (AMD EPYC).", "PBEsol+U single point (28 atoms, 96 k-points, spin-polarised): 26 s on 16 vCPUs (AMD EPYC).", "PBEsol+U search for the lowest filling of the orbitals (28 atoms, 9 k-points, spin-polarised, light settings): 44 s on 4 vCPUs (AMD EPYC).", "PBEsol+U relaxation (28 atoms, 25 k-points, spin-polarised, 6 steps): 31 s on 16 vCPUs (AMD EPYC).", "PBEsol+U single point with band energies, 2 runs (28 atoms, 96 k-points, spin-polarised): 83 s (bands at 24 k-points) and 89 s (bands at 42 k-points) on 16 vCPUs (Intel Xeon).", "PBEsol+U DFPT permittivity and Born charges with their ground state (28 atoms, 40 k-points, 160-point k-mesh for the field's response in a reduced basis, spin-polarised): 8.0 min on 16 vCPUs (AMD EPYC).", "phonopy, phonon spectrum and thermal properties from given force constants (28 atoms): 9 s on 4 vCPUs (AMD EPYC).", "phonopy, phonon density of states from given force constants (28 atoms): 5 s on 4 vCPUs (AMD EPYC).", "phonopy, phonon dispersion from given force constants (28 atoms): 3 s on 4 vCPUs (AMD EPYC).", "Together these used 83 vCPU-hours."]}}